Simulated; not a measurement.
{"formula": "C17H13CuIN3S", "space_group": "P-1", "property": "relaxed structure and formation energy", "method": {"name": "r²SCAN+rVV10", "program": "dft", "known_error": "On molecular and organic crystals with hydrogen in our tests, none with a Hubbard U, it put 14 formation energies 0.1 eV per atom below their measured enthalpies, and made volumes 5% too small, on average. Its competing phases and elements may have used any of our builds. Put on one zero, their energies agreed within 0.13 meV per atom in nine of ten, but about one magnetic run in fifty ended in another state."}, "notes": ["The values with spin–orbit coupling rest on a further run, with no atom moved. All the others leave it out.", "The hull is built from a list of measured and predicted phases of these elements, in the same method. Most of those were relaxed by a learned potential and then loosely by DFT, which in a few left the potential's cell as it was.", "In our tests the cohesive energies of 22 transition metals missed by 0.4 eV per atom on average, and a compound carries its elements' errors in proportion.", "The formation energy leaves out zero-point energy, which matters with so much hydrogen, and in our tests those of compounds rich in N–H bonds lay 0.06 to 0.19 eV per atom below their measured enthalpies.", "The cohesive energy is relative to free atoms, and not to free molecules.", "An organic compound can lie far above the hull and still keep, since its bonds change only over high barriers.", "The groups are judged by their atoms' distances, and leave out bonds to metals.", "A label such as N1 counts that element's sites, in the structure's order.", "Our list of phases has no other structure of this formula, so none was compared.", "r²SCAN binds monovalent Cu in halides too weakly against divalent Cu and the metal, by 0.3 to 0.5 eV for each Cu atom in our tests against measurement. So it makes the real CuCl, CuBr and CuI unstable, and halides with less Cu too stable.", "r²SCAN+rVV10 puts Cu's and Ag's filled d levels too high, so such a compound's gap is typically 0.6 to 1.1 eV too narrow, and can close."], "values": {"formation_energy_eV_per_atom": -0.015, "energy_above_hull_meV_per_atom": 193, "cohesive_energy_eV_per_atom": 5.14, "band_gap_eV": 1.31, "gap_is_direct": false, "least_direct_gap_eV": 1.34, "density_g_per_cm3": 1.96, "volume_Å3_per_atom": 11.34, "magnetic_order": "none", "formation_energy_with_spin_orbit_eV_per_atom": -0.015, "band_gap_with_spin_orbit_eV": 1.3, "least_direct_gap_with_spin_orbit_eV": 1.34, "covalent_groups_of_non_metals_per_formula_unit": {"C12H8N2": 1, "C5H5NS": 1}, "dimensions_of_bonding": 0, "is_polar": false, "nearest_neighbours_Å": {"N–H": 1.03, "H–C": 1.08, "N–C": 1.33, "C–C": 1.36, "C–S": 1.71, "N–Cu": 2.05, "H–I": 2.43}, "neighbours": {"N1 and N3": "2 C at 1.33 to 1.36 Å (118° apart) and 1 Cu at 2.05 to 2.06 Å", "N2": "1 H at 1.03 Å and 2 C at 1.35 and 1.36 Å (C–N–C 125°)", "H1, H2, H3, H4, H5, H7, H8, H9, H10, H11, H12 and H13": "1 C at 1.08 to 1.09 Å", "H6": "1 N at 1.03 Å, facing 1 I at 2.43 Å (N–H···I 160°)", "Cu": "2 N at 2.05 and 2.06 Å, 1 S at 2.19 Å and 1 I at 2.62 Å [CuN₂SI, with angles of 81 to 125°]", "C1, C4, C6, C7, C10, C11, C14, C15 and C17": "1 H at 1.08 to 1.09 Å and 2 C at 1.36 to 1.43 Å (C–C–C 118 to 121°)", "C2 and C9": "1 N at 1.35 to 1.36 Å and 2 C at 1.41 to 1.43 Å", "C3 and C13": "3 C at 1.41 to 1.43 Å", "C5": "1 N at 1.36 Å, 1 C at 1.41 Å (N–C–C 116°) and 1 S at 1.71 Å", "C8, C12 and C16": "1 H at 1.08 to 1.09 Å, 1 N at 1.33 to 1.35 Å and 1 C at 1.37 to 1.40 Å (N–C–C 120 to 123°)", "S": "1 C at 1.71 Å and 1 Cu at 2.19 Å (C–S–Cu 113°)", "I": "1 H at 2.43 Å (bonded to another atom) and 1 Cu at 2.62 Å"}, "shortest_distances_of_other_pairs_Å": {"Cu–C": 2.86}, "lowest_mixture_of_other_formulas": [{"formula": "C", "share_of_atoms": 0.456}, {"formula": "NH4I", "space_group": "P4/nmm", "share_of_atoms": 0.167, "formation_energy_eV_per_atom": -0.499, "structure_is_from": "the Materials Project"}, {"formula": "NH3", "space_group": "P2_13", "share_of_atoms": 0.148, "formation_energy_eV_per_atom": -0.365, "structure_is_from": "the Materials Project"}, {"formula": "(NH4)2S", "space_group": "Fm-3m", "share_of_atoms": 0.102, "formation_energy_eV_per_atom": -0.377, "structure_is_from": "OQMD"}, {"formula": "CH4", "space_group": "I-43m", "share_of_atoms": 0.081, "formation_energy_eV_per_atom": -0.258, "structure_is_from": "the Materials Project"}, {"formula": "Cu3S2", "space_group": "P-42_1m", "share_of_atoms": 0.046, "formation_energy_eV_per_atom": -0.267, "structure_is_by_analogy": true}], "energy_above_that_mixture_meV_per_atom": 193}, "structure": {"cell": {"a": 7.705, "b": 9.156, "c": 13.095, "alpha": 85.08, "beta": 72.64, "gamma": 67.89}, "sites": [["N", "2i", 0.0208, 0.4925, 0.2649], ["N", "2i", 0.2072, 0.9832, 0.9111], ["N", "2i", 0.2938, 0.3289, 0.5844], ["H", "2i", 0.0868, 0.0866, 0.5006], ["H", "2i", 0.0743, 0.7586, 0.7873], ["H", "2i", 0.1462, 0.5886, 0.9375], ["H", "2i", 0.2033, 0.748, 0.3611], ["H", "2i", 0.2103, 0.456, 0.1122], ["H", "2i", 0.2293, 0.0883, 0.9019], ["H", "2i", 0.2665, 0.6783, 0.0722], ["H", "2i", 0.3118, 0.0531, 0.311], ["H", "2i", 0.302, 0.9393, 0.0467], ["H", "2i", 0.3458, 0.7896, 0.6447], ["H", "2i", 0.4001, 0.1771, 0.1359], ["H", "2i", 0.4826, 0.4886, 0.3057], ["H", "2i", 0.476, 0.8803, 0.4654], ["Cu", "2i", 0.1645, 0.2763, 0.7364], ["C", "2i", 0.0054, 0.2074, 0.4845], ["C", "2i", 0.0312, 0.5743, 0.6397], ["C", "2i", 0.0705, 0.2674, 0.3818], ["C", "2i", 0.1244, 0.7949, 0.846], ["C", "2i", 0.1439, 0.9428, 0.835], ["C", "2i", 0.1541, 0.7013, 0.4388], ["C", "2i", 0.1646, 0.701, 0.9304], ["C", "2i", 0.1731, 0.4022, 0.1886], ["C", "2i", 0.1991, 0.4783, 0.559], ["C", "2i", 0.231, 0.176, 0.2992], ["C", "2i", 0.232, 0.7487, 0.0053], ["C", "2i", 0.2518, 0.892, 0.993], ["C", "2i", 0.2612, 0.5418, 0.4587], ["C", "2i", 0.2807, 0.2441, 0.2024], ["C", "2i", 0.4293, 0.4432, 0.3832], ["C", "2i", 0.4515, 0.2388, 0.5114], ["C", "2i", 0.4758, 0.7087, 0.5899], ["S", "2i", 0.088, 0.0691, 0.7359], ["I", "2i", 0.3979, 0.2722, 0.8478]], "relaxed_in": "r²SCAN+rVV10", "before_relaxation": {"source": "a measured one from the Crystallography Open Database", "space_group": "P-1", "cell": {"a": 7.927, "b": 9.209, "c": 13.107, "alpha": 85.4, "beta": 72.77, "gamma": 67.54}, "sites": [["N", "2i", 0.0171, 0.4924, 0.2661], ["N", "2i", 0.2096, 0.981, 0.9084], ["N", "2i", 0.2955, 0.3302, 0.5827], ["H", "2i", 0.0749, 0.1029, 0.4997], ["H", "2i", 0.0747, 0.7644, 0.7976], ["H", "2i", 0.1454, 0.606, 0.9379], ["H", "2i", 0.1902, 0.7471, 0.3725], ["H", "2i", 0.2045, 0.4486, 0.1245], ["H", "2i", 0.2241, 0.0717, 0.903], ["H", "2i", 0.265, 0.6843, 0.0602], ["H", "2i", 0.3006, 0.0732, 0.3108], ["H", "2i", 0.3027, 0.9238, 0.0382], ["H", "2i", 0.3653, 0.7693, 0.6404], ["H", "2i", 0.384, 0.1864, 0.1475], ["H", "2i", 0.4715, 0.4858, 0.3154], ["H", "2i", 0.4813, 0.8611, 0.4748], ["Cu", "2i", 0.1734, 0.2727, 0.7364], ["C", "2i", 0.0052, 0.2078, 0.4849], ["C", "2i", 0.0329, 0.575, 0.6388], ["C", "2i", 0.0693, 0.2681, 0.3822], ["C", "2i", 0.1205, 0.7977, 0.8471], ["C", "2i", 0.1433, 0.9427, 0.8344], ["C", "2i", 0.1511, 0.7038, 0.4394], ["C", "2i", 0.1634, 0.703, 0.9301], ["C", "2i", 0.1681, 0.4033, 0.191], ["C", "2i", 0.1999, 0.4803, 0.5578], ["C", "2i", 0.2278, 0.1792, 0.3], ["C", "2i", 0.2336, 0.7492, 0.0032], ["C", "2i", 0.2553, 0.8896, 0.99], ["C", "2i", 0.2595, 0.544, 0.4592], ["C", "2i", 0.2775, 0.2457, 0.2041], ["C", "2i", 0.4262, 0.4474, 0.3833], ["C", "2i", 0.4511, 0.2437, 0.509], ["C", "2i", 0.4785, 0.7025, 0.5908], ["S", "2i", 0.0884, 0.0679, 0.7353], ["I", "2i", 0.3969, 0.2695, 0.85]]}}, "measured": ["Measured at 100 K: a = 7.927 Å, b = 9.209 Å, c = 13.107 Å, α = 85.40°, β = 72.77° and γ = 67.54° (Papazoglou et al., Dalton transactions, 2013; COD 7020854). The relaxed volume is 3.2% smaller. In the measured cell, the relaxed fractional coordinates put every atom but H within 0.07 Å of its measured place, and every H within 0.21 Å. A measured place of H is often rough, above all where it was found with X-rays, which hardly see H and put it too near the atom that it is bonded to."], "notes_on_the_results": {"notes": ["DFT reaches this structure both by itself and after a learned potential has taken the relaxation's first steps. No distortion of lower symmetry was looked for, except any that an order of spins or orbitals brings, so the crystal may be unstable against one.", "The strongest bonds, judged by their lengths, form separate CuC₁₇N₃H₁₃SI groups, and the shortest contact between those is H–H at 2.22 Å. Between atoms other than H it is C–C at 3.11 Å.", "The formation energy is relative to N₂ molecules, H₂ molecules, fcc Cu, graphite, orthorhombic S₈ and solid I₂.", "No moments survive from a start with parallel spins.", "The band gap is indirect, from the zone-boundary point k = (0, 0.5, −0.5) to the zone-boundary point k = (0.5, 0.5, 0). The least direct gap lies at the zone-boundary point k = (0.5, 0.5, 0). Here k is in the reciprocal axes of the conventional cell."]}, "run_times": {"relaxation_and_ground_state": ["The learned potential PET-MAD, first guess at the structure, which DFT may not use (72 atoms): 45 s on 4 vCPUs (AMD EPYC).", "r²SCAN+rVV10 single point, 3 runs (72 atoms, 12 k-points): from 15 s to 19 s (spin-polarised) on 16 vCPUs (Intel Xeon), summing to 51 s.", "r²SCAN+rVV10 relaxation, 4 runs (72 atoms): from 17 s (18 k-points, 2 steps) to 37 s (12 k-points, 15 steps) on 16 vCPUs (Intel Xeon), summing to 2.0 min.", "r²SCAN+rVV10 single point with band energies, 2 runs (72 atoms, 18 k-points): 25 s (bands at 45 k-points) and 41 s (bands at 96 k-points) on 16 vCPUs.", "r²SCAN+rVV10+SOC single point with band energies (72 atoms, 12 k-points, bands at 12 k-points): 54 s on 16 vCPUs (Intel Xeon).", "Together these used 81 vCPU-minutes."]}}